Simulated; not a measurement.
{"formula": "C4H12O6P2", "space_group": "P-1", "property": "Bader charges", "method": {"name": "r²SCAN+rVV10, with Bader's analysis of the density", "program": "our DFT code", "known_error": "In our tests on over 100 crystals, our DFT code's and VASP's mean charges of an element differed by 0.01 e in the median, and by about 0.3 e at most, in perchlorates, where our DFT code's match a calculation with all the electrons."}, "notes": ["Sites are numbered by element in the order of the structure's list, and are given only where an element's atoms differ by 0.05 e or more.", "A Bader charge is not an oxidation state: in a salt it's usually smaller, and in an alloy it also counts how the atoms share the space.", "Our own script averages the atoms' charges, and gives any maximum of the density on a bond between two like atoms of a non-metal or metalloid to those atoms.", "The remaining notes are on the crystal's structure and ground state.", "In a crystal of molecules, the gap in r²SCAN+rVV10 was typically 35 to 45% narrower than by G₀W₀ in our tests."], "values": {"mean_charges_e": {"C": -0.35, "H": 0.25, "P": 3.66, "O": -1.49}, "charges_of_unlike_sites_e": {"C1": 0.04, "C2": -0.73, "C3": 0.04, "C4": -0.75, "H1": 0.67, "H2": 0.01, "H3": 0.68, "H4": 0.07, "H5": 0.03, "H6": 0.02, "H7": 0.02, "H8": 0.06, "H9": 0.67, "H10": 0.67, "H11": 0.08, "H12": 0.06, "O1": -1.48, "O2": -1.47, "O3": -1.53, "O4": -1.53, "O5": -1.47, "O6": -1.48}, "mean_basin_volumes_Å3": {"C": 9.5, "H": 4.9, "P": 3.5, "O": 18.1}}, "structure": {"cell": {"a": 5.787, "b": 8.994, "c": 9.278, "alpha": 62.4, "beta": 87.35, "gamma": 88.7}, "sites": [["C", "2i", 0.0788, 0.0252, 0.0485], ["C", "2i", 0.212, 0.1853, 0.9371], ["C", "2i", 0.3866, 0.5362, 0.515], ["C", "2i", 0.4293, 0.6944, 0.5316], ["H", "2i", 0.0356, 0.3653, 0.1807], ["H", "2i", 0.0247, 0.9566, 0.8592], ["H", "2i", 0.1017, 0.0933, 0.5526], ["H", "2i", 0.0941, 0.2896, 0.8711], ["H", "2i", 0.2003, 0.9234, 0.1136], ["H", "2i", 0.2723, 0.565, 0.4146], ["H", "2i", 0.2983, 0.4421, 0.6252], ["H", "2i", 0.3182, 0.1652, 0.847], ["H", "2i", 0.3669, 0.5285, 0.0941], ["H", "2i", 0.3889, 0.9112, 0.7476], ["H", "2i", 0.436, 0.3267, 0.3819], ["H", "2i", 0.4879, 0.798, 0.4154], ["P", "2i", 0.1837, 0.7686, 0.6003], ["P", "2i", 0.4034, 0.2531, 0.04], ["O", "2i", 0.0159, 0.2034, 0.517], ["O", "2i", 0.1176, 0.6201, 0.7713], ["O", "2i", 0.2353, 0.9275, 0.611], ["O", "2i", 0.2899, 0.3503, 0.1204], ["O", "2i", 0.4041, 0.6399, 0.0886], ["O", "2i", 0.5138, 0.0856, 0.1656]], "relaxed_in": "r²SCAN+rVV10", "starting_structure": "a measured one from the Crystallography Open Database"}, "ground_state": {"method": "r²SCAN+rVV10", "program": "our DFT code", "energy_above_hull_meV_per_atom": 18, "magnetic_order": "none"}, "notes_on_the_results": {"notes": ["The remaining notes are on the crystal's structure and ground state.", "Its volume ends 6% smaller than in the measured structure from which it began. The calculation leaves out thermal and zero-point expansion."]}, "run_times": {"this_property": ["Our DFT code, r²SCAN+rVV10 single point with Bader charges (48 atoms, 96 k-points): 29 s on 16 vCPUs (AMD EPYC)."]}}